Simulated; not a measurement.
{"formula": "ScPd3Au2", "space_group": "Cmmm", "property": "electric field gradients and quadrupole couplings", "method": {"name": "r²SCAN", "program": "our DFT code", "known_error": "These runs use's own PAW data, which differ from the ground state's."}, "notes": ["The gradients are for atoms at rest. Vzz is the tensor's principal value of largest size. A coupling is the size of eQVzz/h, for the isotope's tabulated quadrupole moment Q (Stone, IAEA, INDC(NDS)-0833, 2021). A site's number counts its element's sites in the structure's order.", "Spin–orbit coupling is left out, which can move the gradients at and beside Au. In our tests it moved some heavy elements' by next to nothing, and Bi's in Bi₂Se₃ by over half."], "caution": "Some of these results are doubtful; see the notes after them.", "structure": {"cell": {"a": 4.043, "b": 12.346, "c": 3.917}, "sites": [["Sc", "2a", 0, 0, 0], ["Pd", "2c", 0.5, 0, 0.5], ["Pd", "4j", 0, 0.1657, 0.5], ["Au", "4i", 0, 0.3366, 0]], "relaxed_in": "r²SCAN", "starting_structure": "a calculated one from the Alexandria database"}, "values": {"sites": {"Sc": {"Vzz_1e21_V_per_m2": 0.69, "asymmetry": 0.69, "isotope": "45Sc", "quadrupole_coupling_size_MHz": 3.67, "highest_NQR_line_MHz": 0.748}, "Pd1": {"Vzz_1e21_V_per_m2": -10.7, "asymmetry": 0.16, "isotope": "105Pd", "quadrupole_coupling_size_MHz": 170, "highest_NQR_line_MHz": 50.8}, "Pd2": {"Vzz_1e21_V_per_m2": -4.55, "asymmetry": 0.14, "isotope": "105Pd", "quadrupole_coupling_size_MHz": 72.6, "highest_NQR_line_MHz": 21.7}, "Au": {"Vzz_1e21_V_per_m2": -11.6, "asymmetry": 0.4, "Vzz_axis": "along c", "isotope": "197Au", "quadrupole_coupling_size_MHz": 154, "highest_NQR_line_MHz": 78.9}}}, "ground_state": {"method": "r²SCAN", "program": "our DFT code", "energy_above_hull_meV_per_atom": 0, "magnetic_order": "none"}, "notes_on_the_results": {"notes": ["By Löwdin's projections in our DFT code, Au's d orbitals hold 9.69 electrons, and dxy + dx²−y² − (dxz + dyz)/2 − dz² is −0.02, with z along the axis of Vzz. These counts move charge from anions to cations, so they compare only between sites with like neighbours, and to about 0.03 electron. A positive imbalance makes Vzz more positive, but uneven p orbitals, which aren't counted, often outweigh it.", "The gradient at Pd1 and Pd2 is what is left of large parts that cancel. In our repeats of gradients over 0.3 × 10²¹ V/m² that passed our other checks, our DFT code's and VASP's sizes differed by over a quarter at 3 of 36 sites of Pd.", "The gradient at Au is less sure than the known error says. Those of linear gold(I) were 11 to 38% too small, and those of square-planar gold(III) up to 1.9 mm/s off, most of all where the measured one is near zero.", "At Sc, Pd1 and Pd2, a coarser mesh of k-points may change the gradient by up to a quarter, or by 0.04 × 10²¹ V/m² where it is small."]}, "run_times": {"this_property": ["Our DFT code, r²SCAN single point with electric field gradients (6 atoms, 4,200 k-points): 2.1 min on 4 vCPUs (Intel Xeon).", "Our DFT code, r²SCAN single point with electric field gradients on a coarser k-mesh as a check (6 atoms, 1,920 k-points): 72 s on 4 vCPUs (Intel Xeon).", "Our DFT code, r²SCAN single point (6 atoms, 864 k-points): 22 s on 4 vCPUs (AMD EPYC).", "Together these used 15 vCPU-minutes."]}}